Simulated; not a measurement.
{"formula": "CoFeS4", "space_group": "P2/m", "property": "relaxed structure and formation energy", "method": {"name": "r²SCAN", "program": "dft", "known_error": "On magnetic metals in our tests, it missed measured formation enthalpies by 0.08 eV per atom and volumes by 2% on average. Its competing phases and elements may have used any of our builds. Put on one zero, their energies agreed within 0.13 meV per atom in nine of ten, but about one magnetic run in fifty ended in another state."}, "notes": ["A learned potential took the relaxation's first steps, and DFT finished it. No distortion of lower symmetry was looked for, except any that an order of spins or orbitals brings, so the crystal may be unstable against one.", "The hull is built from a list of measured and predicted phases of these elements, in the same method. Most of those were relaxed by a learned potential and then loosely by DFT, which in a few left the potential's cell as it was.", "In our tests the cohesive energies of 22 transition metals missed by 0.4 eV per atom on average, and a compound carries its elements' errors in proportion.", "The states at the Fermi level are averaged over about 0.1 eV.", "A label such as S1 counts that element's sites, in the structure's order.", "Without a U, r²SCAN can turn an insulating sulfide or selenide with moments into a metal, as r²SCAN did GaV₄S₈ in our tests, though most such metals had no gap in HSE06 either.", "r²SCAN can give a metal moments that are too large, or that the real one lacks, and can choose the wrong order."], "structure": {"cell": {"a": 4.489, "b": 3.427, "c": 5.435, "beta": 90.82}, "sites": [["Co", "1a", 0, 0, 0], ["Fe", "1h", 0.5, 0.5, 0.5], ["S", "2m", 0.1984, 0, 0.384], ["S", "2n", 0.3114, 0.5, 0.8797]], "relaxed_in": "r²SCAN", "before_relaxation": {"source": "a calculated one from the Open Quantum Materials Database", "space_group": "P2/m", "cell": {"a": 4.473, "b": 3.413, "c": 5.419, "beta": 90.65}, "sites": [["Co", "1a", 0, 0, 0], ["Fe", "1h", 0.5, 0.5, 0.5], ["S", "2m", 0.2048, 0, 0.3801], ["S", "2n", 0.3038, 0.5, 0.8768]]}}, "values": {"formation_energy_eV_per_atom": -0.471, "energy_above_hull_meV_per_atom": 18, "cohesive_energy_eV_per_atom": 4.01, "band_gap_eV": 0.0, "states_at_fermi_level_per_eV_per_atom": 0.19, "unenhanced_sommerfeld_coefficient_mJ_per_K2_per_mol_of_atoms": 0.45, "density_g_per_cm3": 4.83, "volume_Å3_per_atom": 13.93, "magnetic_order": "ferromagnetic", "kind_of_order_is_decided_in_this_method": true, "net_moment_μB_per_formula_unit": 1.0, "dimensions_of_bonding": 3, "is_polar": false, "nearest_neighbours_Å": {"S–S": 2.12, "Fe–S": 2.24, "Co–S": 2.26}, "neighbours": {"Co": "6 S (2 at 2.26 and 4 at 2.31 Å) [CoS₆ octahedron, angles 84 to 96°]", "Fe": "6 S (2 at 2.24 and 4 at 2.27 Å) [FeS₆ octahedron, angles 82 to 98°]", "S1": "1 S at 2.20 Å, 1 Co at 2.26 Å and 2 Fe at 2.27 Å", "S2": "1 S at 2.12 Å, 1 Fe at 2.24 Å and 2 Co at 2.31 Å"}, "shortest_distances_of_other_pairs_Å": {"Co–Co": 3.43, "Fe–Fe": 3.43, "Co–Fe": 3.9}, "lowest_mixture_of_other_formulas": [{"formula": "CoS2", "space_group": "Pa-3", "share_of_atoms": 0.5, "formation_energy_eV_per_atom": -0.46, "structure_is_from": "the Materials Project"}, {"formula": "FeS2", "space_group": "Pnnm", "share_of_atoms": 0.5, "formation_energy_eV_per_atom": -0.518, "structure_is_from": "the Materials Project"}], "energy_above_that_mixture_meV_per_atom": 18}, "notes_on_the_results": {"notes": ["Through its 6 S, Co shares edges with 2 Co, and corners with 8 Fe. Through its 6 S, Fe shares edges with 2 Fe, and corners with 8 Co.", "The formation energy is relative to ferromagnetic fcc Co (lower in r²SCAN than its usual form), ferromagnetic bcc Fe and orthorhombic S₈.", "The FeS₂ in the mixture lies 11 meV per atom below its usual form, which is in space group Pa-3 (COD 7700358).", "Another structure of this formula, one from the Materials Project in space group P2_1/c, lies 2 meV per atom above the crystal, which counts as a tie, and its volume is about 2% smaller.", "Its electrons could fill whole bands, but these overlap the next by at least 0.88 eV."]}, "run_times": {"relaxation_and_ground_state": ["The learned potential PET-OMat, first guess at the structure, which DFT may not use (6 atoms): 8 s on 4 vCPUs (Intel Xeon).", "r²SCAN single point, 11 runs (6 atoms): from 9 s (504 k-points, light settings) to 45 s (560 k-points, spin-polarised, light settings) on 4 vCPUs, summing to 3.2 min.", "r²SCAN single point, 16 runs (spin-polarised): from 8 s (12 atoms, 252 k-points, light settings) to 24 s (24 atoms, 140 k-points, light settings) on 16 vCPUs, summing to 3.5 min.", "r²SCAN relaxation, 5 runs (spin-polarised): from 15 s (6 atoms, 480 k-points, 6 steps) to 27 s (6 atoms, 400 k-points, 12 steps) on 16 vCPUs (AMD EPYC), summing to 99 s.", "r²SCAN single point with band energies, 3 runs (6 atoms, 1,056 k-points, spin-polarised): from 14 s (bands at 40 k-points) to 19 s (bands at 692 k-points) on 16 vCPUs, summing to 49 s.", "Together these used 1.8 vCPU-hours."]}}